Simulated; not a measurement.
{"fragment": "H", "formula": "H", "covered_by": "(Cp)*, 4 in the cell, or 2.7 a nm²", "abbreviations": {"Cp": "cyclopentadienyl, C5H5"}, "face": "CoSi₂(111)", "about": "Part of a network of reactions for the thermal atomic layer deposition of CoSi2 on itself. The slab was cut from the crystal at rev-vdW-DF2's lattice (a = 5.349 Å), and is 10.7 Å thick, with its lowest 50% of atoms held and Si outermost. In rev-vdW-DF2 it had the lowest surface energy of 18 endings of 9 low-index faces that aren't polar, each in its smallest cell, at chemical potentials midway between those of the film's equilibria with its two neighbouring solids. In rev-vdW-DF2's tests of this slab with Cl, CO and an adatom, a finer k-mesh than the energies' moved an energy of adsorption by up to 0.02 eV (1.6%), a wider cell (where the site was the same) by 0.01 eV (1.2%), and more held layers by 0.09 eV (7.5%), where the percentages are of those energies' mean size.", "method": "Plane-wave PAW DFT in our DFT code. rev-vdW-DF2 made the structures and vibrations, from starts that learned potentials proposed, and r²SCAN+rVV10, optB88-vdW and RPBE are single points on those structures. optB88-vdW is close kin to rev-vdW-DF2, so their agreement shows little. RPBE has no dispersion, so it binds large fragments too weakly, to the slab and to each other. A star marks what is adsorbed. Energies are electronic, with no zero-point energy unless they say so. PET-MAD ran with D3 dispersion. The slab is Co48Si96, with its lowest 72 atoms held, in a cell of 1.49 nm² by 27.5 Å, with a dipole correction. Its k-mesh is 2×2 shifted for structures and 3×3 shifted for energies, which are extrapolated from a Gaussian smearing of 0.2 eV. Each energy had a search for lower electronic states. rev-vdW-DF2's also tested for a magnet, and the other methods have spin only where it found one. In a bond or a structure the slab's atoms are marked (s) and the layer's (l), and z is from the slab's highest atom under the layer alone. Atoms count as bonded within 1.22 times the sum of their covalent radii plus 0.1 Å, and hollows of different stacking aren't told apart. Wavenumbers are with the slab held still, so by the reduced mass the stretch of a bond to one of its atoms is too low, by up to about half where that atom is much the lighter. The layer is held still too, so the stretch of a heavy atom's bond to one of its light atoms can be several times too low. The layer's copies are spectators, and whatever the equation names is added to them. Every structure has that same count, which stay whole on the slab but are arranged anew, and its energy is taken against the layer alone, as its own search arranged it, which needn't be the lowest way. What is added can squeeze the spectators into the rest of a small cell, which can cost more than on a wide face at this coverage. Only a metal atom that is added, bare or in a complex, may bond to spectators, and not if one of its ligands is their like. Any other bond to one counts as another species, and so as another step. Whether such a layer would form, or last at a process's temperature, isn't tested here.", "the_layer_alone_in_rev-vdW-DF2": {"copies_by_their_bonds": {"C to 1 Co; C to 1 Co and 1 Si; C to 1 Si": 2, "C to 1 Co and 1 Si (×2); C to 1 Si": 1, "C to 1 Co and 1 Si; C to 1 Si (×2)": 1}}, "known_errors": ["Against 9 binding energies of H, O and small molecules on Ru, Rh and Ir, derived from measurements, the mean absolute error was 0.33 eV (29% of the mean size) in rev-vdW-DF2, 0.49 (43%) in r²SCAN+rVV10, 0.33 (29%) in optB88-vdW and 0.29 (25%) in RPBE. In rev-vdW-DF2, all of them were too strong. RPBE's error is mostly that of NH₃ and two alkanes, which it binds too weakly or not at all. In rev-vdW-DF2, 7 differences between them of over 0.2 eV (0.61 on average) were 25% off, and 100% had the right sign. So rev-vdW-DF2 missed our pass mark (0.2 eV and 25%, with differences under 50% off and 85% right in sign). Trends between faces are barely tested. No measured case had a halogen, a precursor or a large ligand, or was on Mo or a compound.", "That check is of clean faces. Among spectators only two values were checked, water's binding among O on Ru and CO's barrier to burning among O on Rh (with 0.44 of a layer, against the measured 0.5), and the mean absolute error was 0.18 eV (20% of the mean size) in rev-vdW-DF2, 0.33 (37%) in r²SCAN+rVV10, 0.18 (21%) in optB88-vdW and 0.27 (30%) in RPBE. These are too few for a pass.", "A lower arrangement may exist. A fragment that is no step's reactant has seldom had such a start.", "Of 161 random states and tops on covered faces, a search twice as long from another seed found one lower by over 0.1 eV for 29 (18%), by 1.12 eV at most, and only a higher one for 25. It found one for 1 of the 2 that had none.", "In 14 random cases with no spin in the narrower cells, VASP's r²SCAN+rVV10 gave the saddles' heights over their two ends within 0.008 eV of this program's on average (1.0% of their mean size), and 0.04 eV at worst."], "search": "The learned potential PET-MAD relaxed 68 starts, and then 32 changes to the lowest. Some were set aside, as it bonded to a spectator (4 starts). Another learned potential relaxed the lowest again. DFT relaxed 4 of the proposed structures.", "reaction": "0.5 H2(g) → H*", "its_energy_eV": {"covered": {"rev-vdW-DF2": -0.36, "r²SCAN+rVV10": -0.52, "optB88-vdW": -0.32, "RPBE": -0.24, "range": "0.28 eV, 78% of their mean size (0.20 eV without RPBE)", "signs": "agree"}, "clean": {"rev-vdW-DF2": -0.35, "r²SCAN+rVV10": -0.5, "optB88-vdW": -0.31, "RPBE": -0.27}}, "rise_from_the_clean_face_eV": {"rev-vdW-DF2": -0.01, "r²SCAN+rVV10": -0.02, "optB88-vdW": -0.01, "RPBE": 0.03, "range": "0.05 eV, of values near zero (0.01 eV without RPBE)", "signs": "too near zero to tell"}, "in_rev-vdW-DF2": {"bonded": "H to 1 Co and 1 Si", "bonded_on_the_clean_face": "H to 1 Co and 1 Si", "bonds_to_the_slab_Å": {"H1–Co(s)": [1.59], "H1–Si(s)": [1.77]}, "bader_charge_e": -0.38, "work_function_eV": {"the_layer_alone": 3.91, "with_it": 3.89}, "wavenumbers_cm-1": "541 752 1576", "to_the_nearest_spectators_Å": ["H1–H(l) 2.22", "H1–H(l) 2.63", "H1–C(l) 2.82"], "structure_Å": "H1 0.00 0.00 0.78; Co(s) -0.44 -0.52 -0.66; Si(s) 0.77 1.30 -0.14; H(l) -0.65 1.81 1.88; H(l) -1.56 -0.95 2.68; C(l) 1.54 -1.53 2.58"}, "notes": ["Some of the clean face's values are from a cell of another width."], "run_times": ["a search for a fragment's layers with the learned potential PET-MAD (244 atoms): 6,794 s on 16 vCPUs (AMD EPYC).", "anneals by molecular dynamics, and relaxations with a learned potential, and not DFT (184 atoms): 111 s on one shared H100.", "relaxations with a learned potential, and not DFT, 2 runs (184 to 185 atoms): 4 s each on one shared H100.", "rev-vdW-DF2 relaxation of a slab in our DFT code, 8 runs (184 to 185 atoms): 157 to 411 s each on 16 vCPUs (AMD EPYC, Intel Xeon).", "rev-vdW-DF2 single point on a slab in our DFT code, with a search for lower electronic states, 4 runs (184 to 185 atoms): 67 to 1,158 s each on 16 vCPUs (AMD EPYC, Intel Xeon).", "a search for a fragment's poses with the learned potential PET-MAD (145 atoms): 85 s on 16 vCPUs (AMD EPYC).", "a search for a fragment's poses among spectators with the learned potential PET-MAD (185 atoms): 790 s on 16 vCPUs (Intel Xeon).", "r²SCAN+rVV10 single point on a slab in our DFT code, with a search for lower electronic states, 2 runs (184 to 185 atoms): 246 to 505 s each on 16 vCPUs (AMD EPYC, Intel Xeon).", "optB88-vdW single point on a slab in our DFT code, with a search for lower electronic states, 2 runs (184 to 185 atoms): 93 to 134 s each on 16 vCPUs (AMD EPYC).", "RPBE single point on a slab in our DFT code, with a search for lower electronic states, 2 runs (184 to 185 atoms): 104 to 115 s each on 16 vCPUs (Intel Xeon).", "rev-vdW-DF2 force constants of an adsorbate by finite differences in our DFT code (185 atoms): 312 s on 16 vCPUs (Intel Xeon)."]}